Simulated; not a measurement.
{"material": "amorphous In₆₀Al₂₂Sn₁₈ oxide", "family": "amorphous oxide semiconductors", "design": {"base": "In", "second": "Sn", "second_percent": 18, "third": "Al", "third_percent": 22, "fourth": null, "fourth_percent": 0}, "nominal_atomic_percent": {"Al": 8.49, "In": 23.17, "O": 61.39, "Sn": 6.95}, "method": "The learned potential PET-MAD-S 1.6 cooled 6 melts of about 101 atoms (starting temperature 3300 to 4000 K) at 73 to 87 K/ps, with its pressure corrected to DFT's, to 45% of their starting temperature, and then to 300 K in a few ps. r²SCAN+rVV10 then relaxed each glass's atoms and volume at 0 K. Springs kept the hot anions from pairing. So fast a quench leaves more disorder than a real glass has, and the composition may really crystallise or unmix. VASP then calculated the cells in r²SCAN+rVV10 at one k-point, without spin. A cell counts as relaxed if no force is over 0.15 eV/Å. A learned potential proposes how the ions follow a strain or a field, and directions in which it slides are pinned. That can leave one cell's modulus a fifth too high. The moduli are Voigt's averages, an upper bound. Neighbours are counted within 1.32 times the cation's usual distance to its three nearest anions, and their means are over the cations. The mean bond length averages each kind of bond's median. The formation energy is from the elements' crystals and molecules, whose runs had their own cutoff and k-meshes, with no correction. The electrons' responses are plain r²SCAN's. ε∞ is from our DFT code, by perturbation theory on a 3×3×3 mesh, with the cells as VASP had relaxed them. The ions' part of κ is VASP's, with Born charges from a finite field at one k-point. The spectrum is VASP's, of independent electrons on a 3×3×3 mesh, with the empty bands raised by HSE06's shift. Tauc's line is fitted where α is 30,000 to 200,000 per cm, and no gap is given where it ends well below the cells' lowest transitions. The index is at 633 nm, from our DFT code's ε∞, with that spectrum's dispersion.", "check_against_measurements": {"summary": "Against measurements on dense films and bulk glasses of oxides and oxynitrides, this method's mean error, and its root-mean-square error in a change, were: density 1% low and 5% (45 cases); Young's modulus 18% low and 21% (29 cases); index 1% high and 3% (34 cases); dielectric constant κ 3% low and 37% (76 cases); Tauc gap 13% low and 23% (31 cases, and 1 with no value). Over amorphous materials of all sorts, they were 1% high and 2% for 50 bond lengths, and 1% high and 13% for 53 coordination numbers. No formation energy or thermal conductivity was compared. Those cases had ε∞ from VASP's finite field at one k-point, so the index and κ with our DFT code's ε∞ haven't been compared with measurements.", "properties": {"density": {"bar": "met", "least_change_taken_as_resolved": "12%"}, "Young's modulus": {"bar": "missed, with an error in a change of 21% (23% among films), against a bar of 11% and 64% for predicting no change", "least_change_taken_as_resolved": "26%"}, "refractive index": {"bar": "missed, with an error in a change of 4.1% among films, against a bar of 3.5% and 19% for predicting no change", "least_change_taken_as_resolved": "7%"}, "dielectric constant κ": {"bar": "missed, with an error in a change of 37% (45% among films), against a bar of 15% and 90% for predicting no change", "least_change_taken_as_resolved": "57%"}, "mean bond length": {"bar": "missed, with an error in a change of 2.7% among films, against a bar of 2% and 22% for predicting no change", "least_change_taken_as_resolved": "4%"}, "mean coordination number": {"bar": "missed, with an error in a change of 13% (15% among films), against a bar of 10% and 69% for predicting no change", "least_change_taken_as_resolved": "17%"}}}, "density_g_per_cm3": {"mean": 6.225, "standard_error": 0.04, "cells": 6}, "youngs_modulus_gpa": {"mean": 117.092, "standard_error": 4.124, "cells": 6}, "refractive_index": {"mean": 2.085, "standard_error": 0.003, "cells": 4}, "static_dielectric_constant": {"mean": 15.302, "standard_error": 0.404, "cells": 4}, "mean_coordination": {"mean": 5.487, "standard_error": 0.041, "cells": 6}, "mean_bond_length_angstrom": {"mean": 2.078, "standard_error": 0.002, "cells": 6}, "formation_energy_ev_per_atom": {"mean": -2.086, "standard_error": 0.009, "cells": 6}, "reuss_lower_bound_on_youngs_modulus_gpa": 106.518, "neighbours": {"Al": {"O": {"number": 4.596, "median_distance_angstrom": 1.812}}, "In": {"O": {"number": 5.736, "median_distance_angstrom": 2.162}}, "O": {"Al": {"number": 0.642, "median_distance_angstrom": 1.812}, "In": {"number": 2.159, "median_distance_angstrom": 2.162}, "Sn": {"number": 0.651, "median_distance_angstrom": 2.061}}, "Sn": {"O": {"number": 5.762, "median_distance_angstrom": 2.061}}}, "notes_on_the_results": {"remarks": ["HSE06's highest filled and lowest empty levels at Γ, which may be a defect's, lie 2.39, 2.44, 2.22, 2.51 eV apart in the cells. It puts the six levels on each side of the gap 1.10 eV further apart, on average, than r²SCAN does.", "No Tauc gap is given, since the fitted line ends below the cells' lowest transitions.", "The cells' own indices are 2.082, 2.093, 2.082, 2.084, and those cells' mean density is 6.274 g/cm³."]}, "run_times": ["r²SCAN response to a field in our DFT code, 4 runs (101 atoms): 25 to 35 s each on one H100."]}